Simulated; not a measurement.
{"formula": "La3NbO7", "space_group": "Cmcm", "property": "refractive index and optical absorption", "method": {"name": "r²SCAN by independent particles, moved to HSE06's gap, without excitons, local fields, phonons or spin–orbit coupling", "program": "dft", "known_error": "In our tests on 54 crystals with direct gaps over 1.2 eV, it missed the refractive index measured below the gap by 3% on average, while Abbe numbers were about a quarter too high, and absorption near the edge was often only half the measured."}, "notes": ["r²SCAN misplaces the f levels of La, so the transitions from or to them are unreliable.", "The onsets share the error of HSE06's gap. In our tests on 35 oxides of early transition metals to which it gave over 4 eV, HSE06's gap was always wider than the measured one, mostly an edge of absorption, by 1.0 eV on average.", "Coordinates of k are in the reciprocal axes of the conventional cell.", "The remaining notes are on the crystal's structure and ground state.", "A measured crystal that otherwise matches it is reported with a distortion to a lower symmetry, which the calculated one lacks.", "In a wide-gap oxide of Ti, V, Nb, Ta, Mo or W, the gap in r²SCAN is typically 0 to 15% below the measured edge of absorption, by our tests."], "structure": {"cell": {"a": 11.194, "b": 7.56, "c": 7.785}, "sites": [["La", "4a", 0, 0, 0], ["La", "8g", 0.2257, 0.3004, 0.25], ["Nb", "4b", 0, 0.5, 0], ["O", "4c", 0, 0.435, 0.25], ["O", "8g", 0.1301, 0.0254, 0.25], ["O", "16h", 0.1244, 0.3149, 0.534]], "relaxed_in": "r²SCAN", "starting_structure": "a calculated one from the Materials Project"}, "values": {"refractive_index_at_long_wavelengths": 2.1, "electronic_permittivity": 4.41, "refractive_index_at_589_nm": 2.15, "refractive_index_at_589_nm_by_polarisation": {"along a": 2.17, "along b": 2.15, "along c": 2.14}, "birefringence_at_long_wavelengths": 0.03, "birefringence_at_589_nm": 0.034, "abbe_number": 30, "onset_of_direct_absorption_at_1_per_μm_eV": 4.64, "onset_above_band_gap_eV": 0.29, "onset_of_direct_absorption_at_10_per_μm_eV": 4.8, "direct_absorption_at_589_nm_per_μm": 0, "efficiency_of_an_ideal_solar_cell_0.5_μm_thick_by_direct_absorption_percent": 0.0}, "ground_state": {"method": "r²SCAN", "program": "dft", "energy_above_hull_meV_per_atom": 0, "magnetic_order": "none"}, "notes_on_the_results": {"notes": ["Every transition is moved up by 0.97 eV, which makes the least direct gap 4.46 eV, as in HSE06. The band gap in HSE06 is 4.35 eV, and without phonons nothing is absorbed between the two.", "The transition across r²SCAN's least direct gap, at a point near k = (0.67, 0, 0), is forbidden or nearly so: its Kane energy 2|p|²/m is under 0.01 eV. The first transition at that point whose mean Kane energy is 1 eV or more lies 1.40 eV higher.", "The polarisations' onsets lie close together: their spread, from where one reaches 1 per μm to where all do, is 0.07 eV.", "Up to 11 eV, the mean ε₂, smoothed, has peaks of 4.4 at 5.9 eV and 4.9 at 7.3 eV."]}, "run_times": {"this_property": ["HSE06 single point with band energies (22 atoms, 3×3×3 k-mesh, bands at 5 k-points): 3.5 min on 16 vCPUs (Intel Xeon).", "r²SCAN single point with independent-particle optics, 2 runs (22 atoms, 48 k-points): 31 s (1 k-point for the optics, 118 empty bands) and 9.8 min (151 empty bands) on 4 vCPUs (AMD EPYC).", "Together these used 97 vCPU-minutes."]}}